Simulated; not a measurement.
{"material": "PbGeO₃/Sr₀.₅Pb₀.₅Ti₀.₅Ge₀.₅O₃ on Sr₀.₅Pb₀.₅Ti₀.₅Ge₀.₅O₃(001)", "family": "junctions of perovskite oxides", "design": {"substrate": "Sr0.5Pb0.5Ti0.5Ge0.5O3", "face": "001", "first": "PbGeO3", "second": "Sr0.5Pb0.5Ti0.5Ge0.5O3"}, "method": "PAW at 520 eV. Each layer is relaxed in r²SCAN as a strained bulk crystal. Its band edges are those of a dielectric-dependent hybrid, which is PBE0 with its share of exact exchange set once to the inverse of the layer's electronic permittivity in r²SCAN. r²SCAN adds the shifts from a finer k-mesh and from spin–orbit coupling. The potentials at the atoms of an r²SCAN superlattice line up the two layers, whose middles are held while the interfaces relax, and the barriers are the mean of its two interfaces'.", "check_against_measurements": {"summary": "The barrier for holes was compared with five measured junctions (Schafranek et al., 2011; Treske et al., 2015; Baniecki et al., 2017; Kim et al., 2019; Hoffmann et al., 2026), which are too few for a verdict. Two of the five are photoemission values that their authors think 0.3 and 0.4 eV too small, and two more junctions were left out since laboratories disagree. Its mean error was 0.58 eV in a value, more than the measured values' mean size of 0.34 eV, and 0.43 eV in a change between two junctions, which beats predicting no change (0.73 eV) only through one of the five. Two barriers calculated as 1.1 eV were measured as 0.16 and 0.30 eV, and one calculated as −0.54 eV as 0.15 eV. HSE06, which hadn't been chosen beforehand, did better on the same five, with 0.37 eV in a value and 0.16 eV in a change. The barrier for electrons did worse than predicting no change, with a mean error of 1.2 eV on six junctions, whose values were derived from valence offsets and gaps, or from tunnelling fits that their authors call underestimates (Kim et al., 2017 and 2019; Cho et al., 2021). Alloys and the gaps are unchecked.", "properties": {"barrier for holes": {"bar": "missed, with too few cases, an error in a change of 0.43 eV, against a bar of 0.35 and 0.73 for predicting no change, and an error in a value of 0.58 eV, against a bar of 0.17", "least_change_taken_as_resolved": "0.75 eV"}}, "failed": {"barrier for electrons": "an error in a change of 0.83 eV, against a bar of 0.13 and 0.27 for predicting no change"}}, "no_result": "A layer has next to no gap in r²SCAN, so it has no permittivity to set the hybrid by.", "run_times": ["r²SCAN relaxation of a strained layer in the DFT code, 4 runs (20 atoms): 21 to 41 s each on 16 vCPUs (AMD EPYC).", "r²SCAN bands and permittivity of a strained layer in the DFT code, with no result: 8 s on 16 vCPUs (AMD EPYC).", "r²SCAN relaxation of the superlattice (120 atoms): 153 s on 16 vCPUs (AMD EPYC).", "r²SCAN bands and permittivity of a strained layer in the DFT code (20 atoms): 175 s on 16 vCPUs (Intel Xeon)."]}